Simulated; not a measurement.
{"material": "P6₃/mmc BN(0001) on Fm-3m Pd(111)", "what": "A dielectric film's permittivity, and the inverse capacitance of its ideal interface, calculated in r²SCAN+rVV10", "check_against_measurements": "The interface capacitance from this method failed its check against measurements, so it is only an ideal, abrupt interface's and shouldn't be taken for a real device's. On six measured capacitors it did worse than guessing, being about 60 m²/F too low for two of amorphous Al₂O₃, for which sapphire stood in, and from 7 too low to 9 too high for the others. The permittivities were far better than guessing, but also missed the bars that were set beforehand: the static one through a few crystals with soft modes, and the electronic one narrowly.", "cell": {"method": "Both lattices are from r²SCAN+rVV10 in VASP, and the electrode is strained to fit the film. This is the pair's smallest fit, whose faces needn't be those that would grow. The learned potential PET-MAD, with D3's dispersion, relaxed 32 placings and chose the endings and how the two lie. r²SCAN+rVV10 in our DFT code then relaxed the stack to 0.01 eV/Å, within any symmetry that it nearly had, and with the electrode's last 3 Å held where that potential left it. The DFT runs have no spin. It wasn't searched for unstable modes, and nothing tests whether the two would react.", "film": {"bulk_lattice_lengths_A": [2.502, 2.502, 6.471], "atoms": 64, "thickness_between_outer_atoms_A": 22.9, "plane_at_the_interface_before_relaxing": "4 B and 4 N"}, "electrode": {"bulk_lattice_lengths_A": [3.897, 3.897, 3.897], "atoms": 15, "thickness_between_outer_atoms_A": 8.6, "plane_at_the_interface_before_relaxing": "3 Pd", "strain_in_the_plane": "+4.9% and +4.9%"}, "shortest_distance_across": "2.70 Å, from the electrode's Pd to the film's N"}, "definitions": "The permittivity is along the film's normal. For a film of thickness t, 1/C per area is t/(ε ε₀) plus this one interface's inverse capacitance, and a capacitor's other interface adds its own. t counts from where the film would begin if all its atoms had the density of its middle, and each Å by which that plane is moved into the film adds 11.29/ε m²/F. A negative value only means that the film acts thinner than t. The added oxide thickness is the same quantity in Å of SiO₂. The electrode's imperfect screening is included. A small part of that, the Fermi level's rise within its bands, was worked out from its levels outside the program. Here t counts from 1.07 Å above the electrode's highest atom. Our DFT code's own output counts t from the input's dielectric_boundary, midway between the two sides, and lacks that small part, so it prints another value.", "with_relaxed_ions": {"method": "r²SCAN+rVV10, on 6×6 k-points with 0.15 eV of Gaussian smearing. A charged sheet over the film draws in 3×10¹² electrons per cm², and the values come from a straight line through the potential's change in the film. The ions relax in its field, at 0 K, with the film free along its normal and in shear but clamped in its plane. Constant forces cancel those that the first relaxation left.", "program": "Our DFT code (PAW, 500 eV)", "known_error": "The permittivity was a median of 4% from measurements at room temperature, on 39 crystals, but four of the five measured above 30 came out 18 to 110% too high. The inverse capacitance failed its check, and in trials on about 40 stacks a thicker film, a tighter relaxation or an electrode's finer k-mesh moved it by up to 0.8 m²/F, but for one that then fell into another structure.", "errors_from_the_lines_bend_and_any_leak_alone": {"permittivity": 0.003, "inverse_capacitance_m2_per_F": 0.04}, "static_permittivity": 3.25, "inverse_interface_capacitance_m2_per_F": -2.8, "added_oxide_thickness_A": -1.0}, "with_frozen_ions": {"method": "r²SCAN+rVV10, on 6×6 k-points with 0.15 eV of Gaussian smearing. A charged sheet over the film draws in 3×10¹² electrons per cm², and the values come from a straight line through the potential's change in the film. The ions are frozen.", "program": "Our DFT code (PAW, 500 eV)", "known_error": "The permittivity was 5% too high on average, against 36 measured crystals. This inverse capacitance wasn't compared with measurements. A k-mesh twice as fine moved it by up to 0.3 m²/F on ten electrodes. VASP repeated it within 0.5 on five of the six stacks that had a value in both codes.", "errors_from_the_lines_bend_and_any_leak_alone": {"permittivity": 0.002, "inverse_capacitance_m2_per_F": 0.04}, "electronic_permittivity": 2.73, "inverse_interface_capacitance_m2_per_F": -2.4, "added_oxide_thickness_A": -0.8}, "bulk_crystal": {"method": "The dielectric response of the film's bulk crystal in r²SCAN+rVV10, along the film's normal, at 0 K and in a fixed cell", "program": "our DFT code", "known_error": "Against measurements, the electronic value was 5% too high on average (41 crystals). The static one was a median of 5% off (43), but up to 60% too high where a mode is soft, and over three times too high in rutile.", "pressure_at_this_lattice_GPa": -0.4, "static_permittivity": 3.34, "electronic_permittivity": 2.77}, "structure": {"about": "As relaxed above. The first 64 atoms are the film's.", "cell_in_the_plane_A": [[5.005, 0.0], [-2.502, 4.334]], "symbols": "B N B N B N B N B N B N B N B N B N B N B N B N B N B N B N B N B N B N B N B N B N B N B N B N B N B N B N B N B N B N B N B N Pd Pd Pd Pd Pd Pd Pd Pd Pd Pd Pd Pd Pd Pd Pd", "positions_A": "-0.01 1.46 40.19; 1.24 0.74 40.19; 1.24 0.74 36.90; -0.01 1.46 36.90; -0.01 1.46 33.63; 1.24 0.74 33.63; 1.24 0.74 30.36; -0.01 1.46 30.36; -0.01 1.46 27.09; 1.24 0.74 27.09; 1.24 0.74 23.82; -0.01 1.46 23.82; -0.01 1.46 20.55; 1.24 0.74 20.55; 1.24 0.74 17.28; -0.01 1.46 17.32; -1.26 3.63 40.19; -0.01 2.90 40.19; -0.01 2.90 36.90; -1.26 3.63 36.90; -1.26 3.63 33.63; -0.01 2.90 33.63; -0.01 2.90 30.36; -1.26 3.63 30.36; -1.26 3.63 27.09; -0.01 2.90 27.09; -0.01 2.90 23.82; -1.26 3.63 23.82; -1.26 3.63 20.55; -0.01 2.90 20.55; -0.01 2.90 17.29; -1.26 3.63 17.32; 2.49 1.46 40.19; 3.74 0.74 40.19; 3.74 0.74 36.90; 2.49 1.46 36.90; 2.49 1.46 33.63; 3.74 0.74 33.63; 3.74 0.74 30.36; 2.49 1.46 30.36; 2.49 1.46 27.09; 3.74 0.74 27.09; 3.74 0.74 23.82; 2.49 1.46 23.82; 2.49 1.46 20.55; 3.74 0.74 20.55; 3.75 0.74 17.28; 2.49 1.46 17.26; 1.24 3.63 40.19; 2.49 2.90 40.19; 2.49 2.90 36.90; 1.24 3.63 36.90; 1.24 3.63 33.63; 2.49 2.90 33.63; 2.49 2.90 30.36; 1.24 3.63 30.36; 1.24 3.63 27.09; 2.49 2.90 27.09; 2.49 2.90 23.82; 1.24 3.63 23.82; 1.24 3.63 20.55; 2.49 2.90 20.55; 2.49 2.91 17.28; 1.24 3.63 17.32; 4.16 1.46 6.00; 4.99 0.01 8.15; 3.33 2.91 10.26; 4.14 1.46 12.36; -0.01 2.90 14.49; 1.66 2.90 6.00; 2.49 1.46 8.15; 3.33 0.01 10.26; 1.67 2.89 12.36; -0.01 0.01 14.48; 1.66 0.01 6.00; -0.01 2.90 8.15; 0.82 1.46 10.26; 1.67 0.03 12.36; 2.49 1.46 14.56"}, "run_times": ["structure search with the learned potential PET-MAD and D3 (79 atoms): 168 s on 16 vCPUs (Intel Xeon).", "r²SCAN+rVV10 relaxation of the stack in our DFT code (79 atoms): 110 s on 16 vCPUs (AMD EPYC).", "r²SCAN+rVV10 gating of the stack with frozen ions in our DFT code (79 atoms): 143 s on 16 vCPUs (AMD EPYC).", "r²SCAN+rVV10 gating of the stack with relaxed ions in our DFT code (79 atoms): 382 s on 16 vCPUs (AMD EPYC).", "r²SCAN+rVV10 dielectric response of the bulk crystal in our DFT code (4 atoms): 15 s on 16 vCPUs (AMD EPYC)."]}